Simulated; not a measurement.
{"material": "monolayer WSi₂N₄ on Ti(10-10)", "family": "contacts to monolayer semiconductors", "design": {"channel": "WSi2N4", "contact": "Ti", "face": "(10-10)"}, "system": "monolayer WSi₂N₄ on Ti(10-10)", "channel": "WSi₂N₄", "contact": "Ti", "contact_structure": "hcp", "contact_face": "(10-10)", "method": "One unstrained sheet on a slab of the contact, relaxed in r²SCAN+rVV10 by our DFT code, with 0.1 eV of Gaussian smearing, from a structure that the learned potential PET-MAD had chosen and relaxed. The free sheet's HSE06 band edges, with spin–orbit shifts from r²SCAN in VASP, are placed by the electrostatic potential at the sheet's innermost atoms. The values are the cells' weighted mean.", "check_against_measurements": {"summary": "Against published spectra of 18 monolayers on clean conductors (such as those of Bruix et al.), hole barriers were 0.20 eV off (root mean square, and 0.64 at worst), and the change from one channel to another 0.13 eV off, while three monolayer transistors' electron barriers (Xing et al. and Liu et al.) were 0.16 to 0.63 eV under the calculated ones. The change from one contact to another is much less sure: in those spectra it was 0.23 eV off, no better than predicting no change (0.20), and in devices, mostly of thicker flakes that were calculated as one sheet, it was 0.34 eV off against 0.42, a gain that rests on one laboratory's series, with only 5 of 14 large calculated changes measured at half their size or more. One more measured contact gave no result, as its relaxation didn't settle. A later comparison, with one spectrum each of MoSSe, WSSe, PtTe₂, phosphorene, arsenene and PbI₂ (such as that of Sakano et al.), was worse: their hole barriers were 0.38 eV off (0.73 for phosphorene), and a change of channel 0.41 eV, against 0.73 for predicting none. Beyond those, only the dichalcogenides of Mo and W, PtSe₂, InSe and GaSe were compared. The other properties, the metallic compounds and most of the other contacts weren't.", "properties": {"electron barrier": {"bar": "missed, with an error of 0.23 eV in a change of contact in spectra, against 0.20 for predicting no change, though it met the bar in devices and, over all the spectra, for a change of channel", "least_change_taken_as_resolved": "0.45 eV"}, "hole barrier": {"bar": "missed, with an error of 0.23 eV in a change of contact in spectra, against 0.20 for predicting no change, though it met the bar in devices and, over all the spectra, for a change of channel", "least_change_taken_as_resolved": "0.45 eV"}}, "failed": {"a barrier's change between two contacts, against spectra": "an error in a change of 0.23 eV, against a bar of 0.40 and 0.20 for predicting no change, though it beat that against devices"}}, "limits": "This is an ideal, clean and static contact to an undoped sheet, unlike a metal that is evaporated straight onto one. The free sheet's edges are moved rigidly, which leaves out the contact's screening of the gap and the mixing of their states. Barriers read from transistors can be far lower. Only pure Fe, Co and Ni have spin, and no charge density wave is looked for, though a contact's free top layer can relax into one. The sheet can shift one thin slab's work function by up to about 0.3 eV.", "caution": "Some of these results are doubtful; see the notes after them.", "definitions": "The electron barrier is the sheet's conduction edge less the Fermi level, and the hole barrier the Fermi level less its valence edge. The spacing is between the two facing planes of atoms. The work of separation parts the two without letting either relax.", "free_sheet": {"structure": "MoSi₂N₄ type (α₁)", "lattice_A": [2.892, 2.892], "ionisation_energy_eV": 5.548, "electron_affinity_eV": 2.854}, "values": {"electron_barrier_eV": 0.231, "hole_barrier_eV": 2.463, "work_function_of_slab_underside_eV": 3.975, "vacuum_level_change_on_adding_sheet_eV": -0.884, "rigid_work_of_separation_J_per_m2": 0.892, "spacing_between_outer_planes_A": 2.32}, "cells": [{"contact_thickness": "8 planes", "contact_strains": [0.0387, -0.0346], "area_A2": 108.64, "weight": 0.5, "values": {"electron_barrier_eV": 0.238, "hole_barrier_eV": 2.456, "work_function_of_slab_underside_eV": 3.957, "vacuum_level_change_on_adding_sheet_eV": -0.858, "rigid_work_of_separation_J_per_m2": 0.921, "spacing_between_outer_planes_A": 2.33}, "largest_force_eV_per_A": 0.057, "structure_from_learned_potential": {"cell_A": [[-1.446, 7.513, 0.0], [-14.459, 0.0, 0.0], [0.0, 0.0, 31.855]], "symbols": ["W", "N", "Si", "N", "N", "Si", "N", "W", "N", "Si", "N", "N", "Si", "N", "W", "N", "Si", "N", "N", "Si", "N", "W", "N", "Si", "N", "N", "Si", "N", "W", "N", "Si", "N", "N", "Si", "N", "W", "N", "Si", "N", "N", "Si", "N", "W", "N", "Si", "N", "N", "Si", "N", "W", "N", "Si", "N", "N", "Si", "N", "W", "N", "Si", "N", "N", "Si", "N", "W", "N", "Si", "N", "N", "Si", "N", "W", "N", "Si", "N", "N", "Si", "N", "W", "N", "Si", "N", "N", "Si", "N", "W", "N", "Si", "N", "N", "Si", "N", "W", "N", "Si", "N", "N", "Si", "N", "W", "N", "Si", "N", "N", "Si", "N", "Ti", "Ti", "Ti", "Ti", "Ti", "Ti", "Ti", "Ti", "Ti", "Ti", "Ti", "Ti", "Ti", "Ti", "Ti", "Ti", "Ti", "Ti", "Ti", "Ti", "Ti", "Ti", "Ti", "Ti", "Ti", "Ti", "Ti", "Ti", "Ti", "Ti", "Ti", "Ti", "Ti", "Ti", "Ti", "Ti", "Ti", "Ti", "Ti", "Ti", "Ti", "Ti", "Ti", "Ti", "Ti", "Ti", "Ti", "Ti", "Ti", "Ti", "Ti", "Ti", "Ti", "Ti", "Ti", "Ti", "Ti", "Ti", "Ti", "Ti", "Ti", "Ti", "Ti", "Ti"], "positions_A": [[-23.491, 4.449, 21.331], [-23.499, 6.117, 22.6], [-23.5, 6.118, 24.332], [-22.055, 5.285, 24.844], [-23.472, 6.121, 20.038], [-23.477, 6.092, 18.342], [-21.996, 5.277, 17.77], [-24.937, 6.949, 21.327], [-24.945, 8.62, 22.597], [-24.946, 8.622, 24.328], [-23.501, 7.788, 24.839], [-24.92, 8.618, 20.057], [-24.935, 8.594, 18.378], [-23.467, 7.776, 17.753], [-26.388, 9.455, 21.326], [-26.389, 11.127, 22.594], [-26.391, 11.128, 24.325], [-24.947, 10.292, 24.835], [-26.38, 11.115, 20.06], [-26.372, 11.135, 18.382], [-24.936, 10.262, 17.781], [-20.606, 4.448, 21.355], [-20.605, 6.122, 22.618], [-20.607, 6.122, 24.348], [-19.159, 5.29, 24.855], [-20.595, 6.109, 20.087], [-20.579, 6.12, 18.413], [-19.156, 5.26, 17.807], [-22.049, 6.954, 21.348], [-22.053, 8.624, 22.614], [-22.054, 8.625, 24.344], [-20.607, 7.793, 24.852], [-22.054, 8.62, 20.068], [-22.022, 8.619, 18.377], [-20.598, 7.769, 17.853], [-23.493, 9.461, 21.34], [-23.5, 11.128, 22.607], [-23.5, 11.128, 24.338], [-22.055, 10.295, 24.849], [-23.497, 11.132, 20.041], [-23.469, 11.105, 18.341], [-22.009, 10.287, 17.853], [-17.71, 4.465, 21.356], [-17.712, 6.131, 22.618], [-17.714, 6.125, 24.349], [-16.265, 5.292, 24.848], [-17.725, 6.142, 20.049], [-17.713, 6.133, 18.345], [-16.267, 5.308, 17.838], [-19.156, 6.963, 21.352], [-19.159, 8.63, 22.621], [-19.16, 8.628, 24.351], [-17.712, 7.796, 24.852], [-19.155, 8.642, 20.066], [-19.175, 8.625, 18.375], [-17.718, 7.826, 17.782], [-20.604, 9.459, 21.358], [-20.606, 11.133, 22.624], [-20.606, 11.132, 24.352], [-19.158, 10.299, 24.854], [-20.585, 11.131, 20.1], [-20.602, 11.126, 18.432], [-19.163, 10.304, 17.771], [-14.821, 4.458, 21.337], [-14.819, 6.127, 22.604], [-14.821, 6.124, 24.335], [-13.374, 5.288, 24.834], [-14.814, 6.135, 20.067], [-14.844, 6.14, 18.39], [-13.396, 5.313, 17.754], [-16.27, 6.962, 21.348], [-16.265, 8.634, 22.612], [-16.267, 8.629, 24.341], [-14.819, 7.794, 24.838], [-16.273, 8.626, 20.084], [-16.293, 8.655, 18.412], [-14.87, 7.805, 17.781], [-17.716, 9.471, 21.354], [-17.71, 11.14, 22.616], [-17.713, 11.134, 24.346], [-16.265, 10.3, 24.844], [-17.731, 11.14, 20.068], [-17.721, 11.16, 18.376], [-16.304, 10.299, 17.842], [-11.93, 4.452, 21.328], [-11.928, 6.122, 22.593], [-11.931, 6.12, 24.325], [-10.486, 5.284, 24.832], [-11.94, 6.117, 20.046], [-11.919, 6.127, 18.354], [-10.477, 5.276, 17.844], [-13.373, 6.966, 21.329], [-13.374, 8.631, 22.593], [-13.377, 8.626, 24.326], [-11.932, 7.79, 24.83], [-13.391, 8.639, 20.02], [-13.379, 8.634, 18.314], [-11.923, 7.793, 17.828], [-14.819, 9.47, 21.331], [-14.82, 11.135, 22.597], [-14.822, 11.132, 24.33], [-13.376, 10.295, 24.831], [-14.823, 11.144, 20.034], [-14.847, 11.14, 18.338], [-13.37, 10.333, 17.764], [0.278, 0.146, 15.544], [-2.107, 1.89, 15.564], [-4.356, 3.733, 15.529], [-7.286, 0.106, 15.462], [-6.856, 5.411, 15.518], [-9.271, 2.285, 15.53], [-11.692, 3.404, 15.537], [-13.705, 5.516, 15.469], [-1.855, 4.748, 14.457], [-3.976, 6.574, 14.421], [-4.653, 0.866, 14.476], [-9.197, 4.803, 14.362], [-6.836, 2.8, 14.414], [-11.234, 6.6, 14.418], [-11.817, 0.869, 14.35], [-14.116, 2.814, 14.429], [-14.821, 6.574, 13.006], [-1.084, 0.939, 13.006], [-3.253, 2.818, 13.006], [-7.591, 6.574, 13.006], [-5.422, 4.696, 13.006], [-8.314, 0.939, 13.006], [-10.483, 2.818, 13.006], [-12.652, 4.696, 13.006], [-15.182, 3.757, 11.974], [-2.892, 5.635, 11.974], [-5.061, 7.513, 11.974], [-7.953, 3.757, 11.974], [-5.784, 1.878, 11.974], [-10.122, 5.635, 11.974], [-12.29, 7.513, 11.974], [-13.013, 1.878, 11.974], [-13.736, 5.635, 10.364], [0.0, 0.0, 10.364], [-2.169, 1.878, 10.364], [-6.507, 5.635, 10.364], [-4.338, 3.757, 10.364], [-7.23, 0.0, 10.364], [-9.398, 1.878, 10.364], [-11.567, 3.757, 10.364], [-14.098, 2.818, 9.399], [-1.807, 4.696, 9.399], [-3.976, 6.574, 9.399], [-6.868, 2.818, 9.399], [-4.699, 0.939, 9.399], [-9.037, 4.696, 9.399], [-11.206, 6.574, 9.399], [-11.929, 0.939, 9.399], [-12.652, 4.696, 7.9], [-14.821, 6.574, 7.9], [-1.084, 0.939, 7.9], [-5.422, 4.696, 7.9], [-3.253, 2.818, 7.9], [-7.591, 6.574, 7.9], [-8.314, 0.939, 7.9], [-10.483, 2.818, 7.9], [-13.013, 1.878, 7.0], [-15.182, 3.757, 7.0], [-2.892, 5.635, 7.0], [-5.784, 1.878, 7.0], [-5.061, 7.513, 7.0], [-7.953, 3.757, 7.0], [-10.122, 5.635, 7.0], [-12.29, 7.513, 7.0]]}, "structure_after_dft": {"cell_A": [[-1.446, 7.513, 0.0], [-14.459, 0.0, 0.0], [0.0, 0.0, 31.855]], "symbols": ["W", "N", "Si", "N", "N", "Si", "N", "W", "N", "Si", "N", "N", "Si", "N", "W", "N", "Si", "N", "N", "Si", "N", "W", "N", "Si", "N", "N", "Si", "N", "W", "N", "Si", "N", "N", "Si", "N", "W", "N", "Si", "N", "N", "Si", "N", "W", "N", "Si", "N", "N", "Si", "N", "W", "N", "Si", "N", "N", "Si", "N", "W", "N", "Si", "N", "N", "Si", "N", "W", "N", "Si", "N", "N", "Si", "N", "W", "N", "Si", "N", "N", "Si", "N", "W", "N", "Si", "N", "N", "Si", "N", "W", "N", "Si", "N", "N", "Si", "N", "W", "N", "Si", "N", "N", "Si", "N", "W", "N", "Si", "N", "N", "Si", "N", "Ti", "Ti", "Ti", "Ti", "Ti", "Ti", "Ti", "Ti", "Ti", "Ti", "Ti", "Ti", "Ti", "Ti", "Ti", "Ti", "Ti", "Ti", "Ti", "Ti", "Ti", "Ti", "Ti", "Ti", "Ti", "Ti", "Ti", "Ti", "Ti", "Ti", "Ti", "Ti", "Ti", "Ti", "Ti", "Ti", "Ti", "Ti", "Ti", "Ti", "Ti", "Ti", "Ti", "Ti", "Ti", "Ti", "Ti", "Ti", "Ti", "Ti", "Ti", "Ti", "Ti", "Ti", "Ti", "Ti", "Ti", "Ti", "Ti", "Ti", "Ti", "Ti", "Ti", "Ti"], "positions_A": [[-23.539, 4.46, 21.339], [-23.548, 6.125, 22.604], [-23.547, 6.131, 24.34], [-22.102, 5.3, 24.847], [-23.51, 6.138, 20.088], [-23.51, 6.114, 18.35], [-22.03, 5.293, 17.854], [-24.984, 6.96, 21.343], [-24.992, 8.632, 22.596], [-24.993, 8.635, 24.33], [-23.549, 7.801, 24.836], [-24.958, 8.63, 20.106], [-24.967, 8.6, 18.398], [-23.502, 7.789, 17.824], [-26.431, 9.467, 21.33], [-26.434, 11.137, 22.578], [-26.437, 11.139, 24.314], [-24.996, 10.305, 24.824], [-26.415, 11.126, 20.062], [-26.397, 11.146, 18.316], [-24.942, 10.255, 17.838], [-20.652, 4.462, 21.39], [-20.653, 6.135, 22.64], [-20.65, 6.138, 24.372], [-19.198, 5.308, 24.858], [-20.644, 6.128, 20.164], [-20.632, 6.13, 18.467], [-19.227, 5.283, 17.894], [-22.096, 6.97, 21.38], [-22.102, 8.639, 22.63], [-22.099, 8.641, 24.364], [-20.65, 7.81, 24.863], [-22.095, 8.638, 20.123], [-22.071, 8.636, 18.395], [-20.647, 7.772, 17.945], [-23.538, 9.474, 21.366], [-23.552, 11.142, 22.615], [-23.547, 11.143, 24.351], [-22.1, 10.313, 24.854], [-23.53, 11.142, 20.092], [-23.503, 11.118, 18.352], [-22.045, 10.303, 17.903], [-17.758, 4.476, 21.386], [-17.743, 6.146, 22.62], [-17.75, 6.142, 24.354], [-16.3, 5.307, 24.83], [-17.79, 6.148, 20.12], [-17.782, 6.143, 18.394], [-16.416, 5.274, 17.915], [-19.202, 6.979, 21.394], [-19.203, 8.647, 22.64], [-19.2, 8.645, 24.373], [-17.749, 7.811, 24.849], [-19.207, 8.652, 20.131], [-19.224, 8.626, 18.408], [-17.764, 7.833, 17.881], [-20.651, 9.473, 21.391], [-20.65, 11.146, 22.64], [-20.647, 11.149, 24.372], [-19.195, 10.318, 24.855], [-20.64, 11.143, 20.155], [-20.649, 11.146, 18.459], [-19.231, 10.298, 17.839], [-14.866, 4.485, 21.304], [-14.858, 6.136, 22.566], [-14.861, 6.135, 24.306], [-13.42, 5.297, 24.801], [-14.867, 6.143, 19.982], [-14.89, 6.149, 17.936], [-13.338, 5.272, 17.796], [-16.299, 6.965, 21.326], [-16.3, 8.637, 22.6], [-16.305, 8.64, 24.332], [-14.859, 7.8, 24.809], [-16.332, 8.652, 20.129], [-16.334, 8.693, 18.431], [-14.922, 7.93, 17.835], [-17.761, 9.481, 21.384], [-17.744, 11.162, 22.609], [-17.749, 11.15, 24.342], [-16.303, 10.31, 24.821], [-17.794, 11.133, 20.124], [-17.795, 11.173, 18.409], [-16.378, 10.336, 17.897], [-11.97, 4.459, 21.319], [-11.983, 6.128, 22.57], [-11.978, 6.131, 24.305], [-10.536, 5.294, 24.811], [-11.97, 6.129, 20.086], [-11.946, 6.134, 18.368], [-10.496, 5.311, 17.908], [-13.435, 6.964, 21.297], [-13.422, 8.633, 22.57], [-13.42, 8.634, 24.304], [-11.979, 7.798, 24.808], [-13.43, 8.656, 20.067], [-13.428, 8.656, 18.337], [-11.964, 7.812, 17.91], [-14.867, 9.482, 21.338], [-14.865, 11.155, 22.57], [-14.865, 11.144, 24.304], [-13.423, 10.304, 24.798], [-14.864, 11.141, 20.059], [-14.88, 11.139, 18.327], [-13.403, 10.33, 17.805], [0.342, -0.019, 15.603], [-2.159, 1.957, 15.549], [-4.327, 3.539, 15.537], [-7.333, 0.05, 15.443], [-6.786, 5.602, 15.521], [-9.353, 2.244, 15.575], [-11.708, 3.378, 15.576], [-13.733, 5.516, 15.511], [-1.859, 4.739, 14.596], [-3.973, 6.589, 14.476], [-4.68, 0.884, 14.551], [-9.18, 4.775, 14.544], [-6.875, 2.846, 14.52], [-11.216, 6.618, 14.45], [-11.853, 0.867, 14.435], [-14.118, 2.796, 14.541], [-14.821, 6.574, 13.023], [-1.084, 0.939, 13.023], [-3.253, 2.818, 13.023], [-7.591, 6.574, 13.023], [-5.422, 4.696, 13.023], [-8.314, 0.939, 13.023], [-10.483, 2.818, 13.023], [-12.652, 4.696, 13.023], [-15.182, 3.757, 12.047], [-2.892, 5.635, 12.047], [-5.061, 7.513, 12.047], [-7.953, 3.757, 12.047], [-5.784, 1.878, 12.047], [-10.122, 5.635, 12.047], [-12.29, 7.513, 12.047], [-13.013, 1.878, 12.047], [-13.736, 5.635, 10.475], [0.0, 0.0, 10.475], [-2.169, 1.878, 10.475], [-6.507, 5.635, 10.475], [-4.338, 3.757, 10.475], [-7.23, 0.0, 10.475], [-9.398, 1.878, 10.475], [-11.567, 3.757, 10.475], [-14.098, 2.818, 9.487], [-1.807, 4.696, 9.487], [-3.976, 6.574, 9.487], [-6.868, 2.818, 9.487], [-4.699, 0.939, 9.487], [-9.037, 4.696, 9.487], [-11.206, 6.574, 9.487], [-11.929, 0.939, 9.487], [-12.652, 4.696, 7.975], [-14.821, 6.574, 7.975], [-1.084, 0.939, 7.975], [-5.422, 4.696, 7.975], [-3.253, 2.818, 7.975], [-7.591, 6.574, 7.975], [-8.314, 0.939, 7.975], [-10.483, 2.818, 7.975], [-13.013, 1.878, 7.088], [-15.182, 3.757, 7.088], [-2.892, 5.635, 7.088], [-5.784, 1.878, 7.088], [-5.061, 7.513, 7.088], [-7.953, 3.757, 7.088], [-10.122, 5.635, 7.088], [-12.29, 7.513, 7.088]]}}, {"contact_thickness": "10 planes", "contact_strains": [0.0387, -0.0346], "area_A2": 108.64, "weight": 0.5, "values": {"electron_barrier_eV": 0.225, "hole_barrier_eV": 2.469, "work_function_of_slab_underside_eV": 3.994, "vacuum_level_change_on_adding_sheet_eV": -0.909, "rigid_work_of_separation_J_per_m2": 0.863, "spacing_between_outer_planes_A": 2.31}, "largest_force_eV_per_A": 0.058, "structure_from_learned_potential": {"cell_A": [[-1.446, 7.513, 0.0], [-14.459, 0.0, 0.0], [0.0, 0.0, 34.399]], "symbols": ["W", "N", "Si", "N", "N", "Si", "N", "W", "N", "Si", "N", "N", "Si", "N", "W", "N", "Si", "N", "N", "Si", "N", "W", "N", "Si", "N", "N", "Si", "N", "W", "N", "Si", "N", "N", "Si", "N", "W", "N", "Si", "N", "N", "Si", "N", "W", "N", "Si", "N", "N", "Si", "N", "W", "N", "Si", "N", "N", "Si", "N", "W", "N", "Si", "N", "N", "Si", "N", "W", "N", "Si", "N", "N", "Si", "N", "W", "N", "Si", "N", "N", "Si", "N", "W", "N", "Si", "N", "N", "Si", "N", "W", "N", "Si", "N", "N", "Si", "N", "W", "N", "Si", "N", "N", "Si", "N", "W", "N", "Si", "N", "N", "Si", "N", "Ti", "Ti", "Ti", "Ti", "Ti", "Ti", "Ti", "Ti", "Ti", "Ti", "Ti", "Ti", "Ti", "Ti", "Ti", "Ti", "Ti", "Ti", "Ti", "Ti", "Ti", "Ti", "Ti", "Ti", "Ti", "Ti", "Ti", "Ti", "Ti", "Ti", "Ti", "Ti", "Ti", "Ti", "Ti", "Ti", "Ti", "Ti", "Ti", "Ti", "Ti", "Ti", "Ti", "Ti", "Ti", "Ti", "Ti", "Ti", "Ti", "Ti", "Ti", "Ti", "Ti", "Ti", "Ti", "Ti", "Ti", "Ti", "Ti", "Ti", "Ti", "Ti", "Ti", "Ti", "Ti", "Ti", "Ti", "Ti", "Ti", "Ti", "Ti", "Ti", "Ti", "Ti", "Ti", "Ti", "Ti", "Ti", "Ti", "Ti"], "positions_A": [[-23.492, 4.449, 23.876], [-23.5, 6.117, 25.145], [-23.502, 6.118, 26.877], [-22.056, 5.285, 27.388], [-23.474, 6.121, 22.583], [-23.477, 6.092, 20.886], [-21.997, 5.277, 20.314], [-24.939, 6.949, 23.872], [-24.946, 8.62, 25.142], [-24.948, 8.622, 26.872], [-23.503, 7.788, 27.384], [-24.921, 8.618, 22.602], [-24.936, 8.594, 20.924], [-23.468, 7.776, 20.298], [-26.39, 9.454, 23.871], [-26.39, 11.127, 25.139], [-26.392, 11.127, 26.87], [-24.948, 10.292, 27.38], [-26.381, 11.115, 22.605], [-26.373, 11.135, 20.928], [-24.937, 10.262, 20.326], [-20.607, 4.448, 23.9], [-20.607, 6.122, 25.163], [-20.609, 6.122, 26.892], [-19.161, 5.29, 27.399], [-20.597, 6.109, 22.632], [-20.58, 6.12, 20.958], [-19.157, 5.26, 20.351], [-22.05, 6.954, 23.892], [-22.054, 8.624, 25.159], [-22.056, 8.624, 26.889], [-20.609, 7.792, 27.397], [-22.055, 8.62, 22.612], [-22.023, 8.618, 20.922], [-20.599, 7.769, 20.397], [-23.494, 9.461, 23.885], [-23.501, 11.128, 25.152], [-23.502, 11.128, 26.883], [-22.056, 10.295, 27.394], [-23.498, 11.132, 22.586], [-23.47, 11.105, 20.886], [-22.01, 10.286, 20.397], [-17.711, 4.465, 23.901], [-17.713, 6.131, 25.162], [-17.715, 6.125, 26.894], [-16.267, 5.292, 27.392], [-17.726, 6.142, 22.593], [-17.714, 6.133, 20.889], [-16.268, 5.308, 20.382], [-19.157, 6.963, 23.896], [-19.16, 8.63, 25.165], [-19.162, 8.628, 26.896], [-17.713, 7.796, 27.397], [-19.156, 8.642, 22.611], [-19.176, 8.624, 20.92], [-17.719, 7.826, 20.326], [-20.605, 9.459, 23.902], [-20.607, 11.133, 25.168], [-20.608, 11.132, 26.897], [-19.159, 10.299, 27.399], [-20.587, 11.131, 22.644], [-20.603, 11.126, 20.976], [-19.164, 10.304, 20.316], [-14.822, 4.458, 23.882], [-14.82, 6.127, 25.149], [-14.823, 6.124, 26.88], [-13.376, 5.288, 27.379], [-14.815, 6.134, 22.612], [-14.845, 6.14, 20.935], [-13.397, 5.313, 20.299], [-16.271, 6.962, 23.893], [-16.266, 8.634, 25.156], [-16.268, 8.629, 26.885], [-14.821, 7.794, 27.383], [-16.275, 8.626, 22.628], [-16.293, 8.655, 20.956], [-14.871, 7.804, 20.326], [-17.717, 9.471, 23.899], [-17.711, 11.14, 25.16], [-17.715, 11.134, 26.89], [-16.266, 10.3, 27.388], [-17.732, 11.14, 22.612], [-17.722, 11.16, 20.921], [-16.305, 10.298, 20.386], [-11.931, 4.452, 23.873], [-11.929, 6.122, 25.138], [-11.932, 6.12, 26.87], [-10.488, 5.284, 27.376], [-11.941, 6.116, 22.591], [-11.92, 6.126, 20.899], [-10.478, 5.276, 20.389], [-13.374, 6.965, 23.874], [-13.376, 8.63, 25.138], [-13.378, 8.626, 26.871], [-11.934, 7.789, 27.375], [-13.392, 8.638, 22.565], [-13.38, 8.633, 20.859], [-11.924, 7.792, 20.373], [-14.82, 9.47, 23.876], [-14.821, 11.135, 25.142], [-14.823, 11.132, 26.874], [-13.378, 10.295, 27.376], [-14.824, 11.144, 22.579], [-14.848, 11.14, 20.883], [-13.371, 10.333, 20.309], [0.278, 0.144, 18.089], [-2.107, 1.888, 18.11], [-4.356, 3.73, 18.074], [-7.288, 0.105, 18.008], [-6.857, 5.411, 18.064], [-9.272, 2.286, 18.076], [-11.692, 3.404, 18.084], [-13.704, 5.516, 18.015], [-1.856, 4.748, 17.006], [-3.975, 6.572, 16.97], [-4.651, 0.864, 17.026], [-9.197, 4.804, 16.907], [-6.837, 2.799, 16.96], [-11.235, 6.6, 16.967], [-11.816, 0.868, 16.895], [-14.115, 2.814, 16.976], [-14.821, 6.574, 15.55], [-1.084, 0.939, 15.55], [-3.253, 2.818, 15.55], [-7.591, 6.574, 15.55], [-5.422, 4.696, 15.55], [-8.314, 0.939, 15.55], [-10.483, 2.818, 15.55], [-12.652, 4.696, 15.55], [-15.182, 3.757, 14.51], [-2.892, 5.635, 14.51], [-5.061, 7.513, 14.51], [-7.953, 3.757, 14.51], [-5.784, 1.878, 14.51], [-10.122, 5.635, 14.51], [-12.29, 7.513, 14.51], [-13.013, 1.878, 14.51], [-13.736, 5.635, 12.916], [0.0, 0.0, 12.916], [-2.169, 1.878, 12.916], [-6.507, 5.635, 12.916], [-4.338, 3.757, 12.916], [-7.23, 0.0, 12.916], [-9.398, 1.878, 12.916], [-11.567, 3.757, 12.916], [-14.098, 2.818, 11.966], [-1.807, 4.696, 11.966], [-3.976, 6.574, 11.966], [-6.868, 2.818, 11.966], [-4.699, 0.939, 11.966], [-9.037, 4.696, 11.966], [-11.206, 6.574, 11.966], [-11.929, 0.939, 11.966], [-12.652, 4.696, 10.332], [-14.821, 6.574, 10.332], [-1.084, 0.939, 10.332], [-5.422, 4.696, 10.332], [-3.253, 2.818, 10.332], [-7.591, 6.574, 10.332], [-8.314, 0.939, 10.332], [-10.483, 2.818, 10.332], [-13.013, 1.878, 9.399], [-15.182, 3.757, 9.399], [-2.892, 5.635, 9.399], [-5.784, 1.878, 9.399], [-5.061, 7.513, 9.399], [-7.953, 3.757, 9.399], [-10.122, 5.635, 9.399], [-12.29, 7.513, 9.399], [-11.567, 3.757, 7.878], [-13.736, 5.635, 7.878], [0.0, 0.0, 7.878], [-4.338, 3.757, 7.878], [-2.169, 1.878, 7.878], [-6.507, 5.635, 7.878], [-7.23, 0.0, 7.878], [-9.398, 1.878, 7.878], [-11.929, 0.939, 7.0], [-14.098, 2.818, 7.0], [-1.807, 4.696, 7.0], [-4.699, 0.939, 7.0], [-3.976, 6.574, 7.0], [-6.868, 2.818, 7.0], [-9.037, 4.696, 7.0], [-11.206, 6.574, 7.0]]}, "structure_after_dft": {"cell_A": [[-1.446, 7.513, 0.0], [-14.459, 0.0, 0.0], [0.0, 0.0, 34.399]], "symbols": ["W", "N", "Si", "N", "N", "Si", "N", "W", "N", "Si", "N", "N", "Si", "N", "W", "N", "Si", "N", "N", "Si", "N", "W", "N", "Si", "N", "N", "Si", "N", "W", "N", "Si", "N", "N", "Si", "N", "W", "N", "Si", "N", "N", "Si", "N", "W", "N", "Si", "N", "N", "Si", "N", "W", "N", "Si", "N", "N", "Si", "N", "W", "N", "Si", "N", "N", "Si", "N", "W", "N", "Si", "N", "N", "Si", "N", "W", "N", "Si", "N", "N", "Si", "N", "W", "N", "Si", "N", "N", "Si", "N", "W", "N", "Si", "N", "N", "Si", "N", "W", "N", "Si", "N", "N", "Si", "N", "W", "N", "Si", "N", "N", "Si", "N", "Ti", "Ti", "Ti", "Ti", "Ti", "Ti", "Ti", "Ti", "Ti", "Ti", "Ti", "Ti", "Ti", "Ti", "Ti", "Ti", "Ti", "Ti", "Ti", "Ti", "Ti", "Ti", "Ti", "Ti", "Ti", "Ti", "Ti", "Ti", "Ti", "Ti", "Ti", "Ti", "Ti", "Ti", "Ti", "Ti", "Ti", "Ti", "Ti", "Ti", "Ti", "Ti", "Ti", "Ti", "Ti", "Ti", "Ti", "Ti", "Ti", "Ti", "Ti", "Ti", "Ti", "Ti", "Ti", "Ti", "Ti", "Ti", "Ti", "Ti", "Ti", "Ti", "Ti", "Ti", "Ti", "Ti", "Ti", "Ti", "Ti", "Ti", "Ti", "Ti", "Ti", "Ti", "Ti", "Ti", "Ti", "Ti", "Ti", "Ti"], "positions_A": [[-23.506, 4.412, 23.85], [-23.514, 6.076, 25.12], [-23.513, 6.084, 26.856], [-22.069, 5.252, 27.367], [-23.474, 6.092, 22.606], [-23.474, 6.068, 20.866], [-21.991, 5.242, 20.38], [-24.949, 6.913, 23.862], [-24.959, 8.586, 25.113], [-24.958, 8.588, 26.847], [-23.516, 7.753, 27.354], [-24.923, 8.581, 22.626], [-24.927, 8.553, 20.919], [-23.464, 7.742, 20.343], [-26.397, 9.424, 23.843], [-26.399, 11.091, 25.09], [-26.402, 11.092, 26.828], [-24.962, 10.258, 27.341], [-26.38, 11.08, 22.557], [-26.361, 11.098, 20.778], [-24.889, 10.201, 20.362], [-20.617, 4.414, 23.914], [-20.619, 6.088, 25.162], [-20.616, 6.091, 26.895], [-19.164, 5.262, 27.383], [-20.606, 6.08, 22.687], [-20.593, 6.08, 20.99], [-19.188, 5.232, 20.416], [-22.061, 6.922, 23.9], [-22.068, 8.591, 25.151], [-22.065, 8.593, 26.886], [-20.617, 7.763, 27.386], [-22.059, 8.591, 22.643], [-22.035, 8.588, 20.914], [-20.61, 7.723, 20.468], [-23.503, 9.426, 23.886], [-23.519, 11.095, 25.133], [-23.513, 11.096, 26.869], [-22.067, 10.266, 27.375], [-23.49, 11.094, 22.613], [-23.461, 11.066, 20.876], [-22.0, 10.256, 20.418], [-17.723, 4.43, 23.913], [-17.709, 6.1, 25.147], [-17.716, 6.095, 26.881], [-16.265, 5.261, 27.356], [-17.754, 6.1, 22.645], [-17.746, 6.092, 20.917], [-16.375, 5.228, 20.44], [-19.167, 6.931, 23.919], [-19.169, 8.599, 25.165], [-19.166, 8.598, 26.898], [-17.715, 7.765, 27.375], [-19.171, 8.604, 22.657], [-19.189, 8.575, 20.934], [-17.729, 7.783, 20.407], [-20.616, 9.425, 23.916], [-20.616, 11.099, 25.164], [-20.613, 11.102, 26.896], [-19.161, 10.272, 27.381], [-20.603, 11.096, 22.681], [-20.609, 11.096, 20.986], [-19.193, 10.247, 20.363], [-14.832, 4.436, 23.833], [-14.824, 6.09, 25.09], [-14.826, 6.089, 26.831], [-13.385, 5.251, 27.323], [-14.835, 6.097, 22.508], [-14.858, 6.105, 20.566], [-13.319, 5.237, 20.328], [-16.268, 6.92, 23.854], [-16.265, 8.591, 25.127], [-16.27, 8.594, 26.858], [-14.823, 7.754, 27.333], [-16.299, 8.606, 22.655], [-16.303, 8.647, 20.957], [-14.892, 7.871, 20.366], [-17.727, 9.434, 23.91], [-17.71, 11.114, 25.137], [-17.715, 11.104, 26.869], [-16.267, 10.264, 27.346], [-17.759, 11.087, 22.65], [-17.762, 11.124, 20.934], [-16.348, 10.287, 20.419], [-11.933, 4.412, 23.832], [-11.946, 6.08, 25.09], [-11.943, 6.084, 26.824], [-10.502, 5.246, 27.328], [-11.938, 6.086, 22.606], [-11.913, 6.096, 20.888], [-10.466, 5.281, 20.426], [-13.398, 6.92, 23.822], [-13.385, 8.589, 25.091], [-13.384, 8.588, 26.825], [-11.944, 7.75, 27.327], [-13.398, 8.608, 22.59], [-13.4, 8.613, 20.861], [-11.933, 7.774, 20.427], [-14.833, 9.436, 23.862], [-14.828, 11.109, 25.092], [-14.829, 11.098, 26.827], [-13.386, 10.258, 27.317], [-14.835, 11.096, 22.584], [-14.854, 11.095, 20.854], [-13.393, 10.28, 20.334], [0.334, -0.06, 18.151], [-2.19, 1.942, 18.079], [-4.368, 3.526, 18.084], [-7.332, -0.025, 17.983], [-6.818, 5.563, 18.068], [-9.363, 2.219, 18.116], [-11.716, 3.35, 18.134], [-13.741, 5.498, 18.048], [-1.868, 4.738, 17.148], [-3.963, 6.591, 17.018], [-4.683, 0.869, 17.093], [-9.212, 4.764, 17.116], [-6.879, 2.835, 17.053], [-11.225, 6.627, 16.996], [-11.875, 0.865, 16.969], [-14.13, 2.789, 17.089], [-14.821, 6.574, 15.585], [-1.084, 0.939, 15.585], [-3.253, 2.818, 15.585], [-7.591, 6.574, 15.585], [-5.422, 4.696, 15.585], [-8.314, 0.939, 15.585], [-10.483, 2.818, 15.585], [-12.652, 4.696, 15.585], [-15.182, 3.757, 14.608], [-2.892, 5.635, 14.608], [-5.061, 7.513, 14.608], [-7.953, 3.757, 14.608], [-5.784, 1.878, 14.608], [-10.122, 5.635, 14.608], [-12.29, 7.513, 14.608], [-13.013, 1.878, 14.608], [-13.736, 5.635, 13.015], [0.0, 0.0, 13.015], [-2.169, 1.878, 13.015], [-6.507, 5.635, 13.015], [-4.338, 3.757, 13.015], [-7.23, 0.0, 13.015], [-9.398, 1.878, 13.015], [-11.567, 3.757, 13.015], [-14.098, 2.818, 12.078], [-1.807, 4.696, 12.078], [-3.976, 6.574, 12.078], [-6.868, 2.818, 12.078], [-4.699, 0.939, 12.078], [-9.037, 4.696, 12.078], [-11.206, 6.574, 12.078], [-11.929, 0.939, 12.078], [-12.652, 4.696, 10.464], [-14.821, 6.574, 10.464], [-1.084, 0.939, 10.464], [-5.422, 4.696, 10.464], [-3.253, 2.818, 10.464], [-7.591, 6.574, 10.464], [-8.314, 0.939, 10.464], [-10.483, 2.818, 10.464], [-13.013, 1.878, 9.506], [-15.182, 3.757, 9.506], [-2.892, 5.635, 9.506], [-5.784, 1.878, 9.506], [-5.061, 7.513, 9.506], [-7.953, 3.757, 9.506], [-10.122, 5.635, 9.506], [-12.29, 7.513, 9.506], [-11.567, 3.757, 7.988], [-13.736, 5.635, 7.988], [0.0, 0.0, 7.988], [-4.338, 3.757, 7.988], [-2.169, 1.878, 7.988], [-6.507, 5.635, 7.988], [-7.23, 0.0, 7.988], [-9.398, 1.878, 7.988], [-11.929, 0.939, 7.119], [-14.098, 2.818, 7.119], [-1.807, 4.696, 7.119], [-4.699, 0.939, 7.119], [-3.976, 6.574, 7.119], [-6.868, 2.818, 7.119], [-9.037, 4.696, 7.119], [-11.206, 6.574, 7.119]]}}], "notes_on_the_results": {"notes": ["in the first cell, the contact's top atoms have rearranged, by up to 0.41 Å over the learned potential's relaxation and DFT's, while the slab's underside was held flat, so the barriers and the step in the vacuum level include any change that this makes in the contact", "in the second cell, the contact's top atoms have rearranged, by up to 0.41 Å over the learned potential's relaxation and DFT's, while the slab's underside was held flat, so the barriers and the step in the vacuum level include any change that this makes in the contact", "a bond in the sheet has changed by over 10%, so the barriers only say where the free sheet's edges would lie"]}, "run_times": ["starting structure from the learned potential PET-MAD, 2 runs (169 to 185 atoms): 161 to 167 s each on 16 vCPUs (AMD EPYC).", "r²SCAN+rVV10 relaxation in our DFT code, 2 runs (169 to 185 atoms): 5,455 to 5,466 s each on 60 vCPUs (Intel Xeon).", "r²SCAN+rVV10 single point in our DFT code, 2 runs (169 to 185 atoms): 358 to 366 s each on 60 vCPUs (Intel Xeon).", "r²SCAN+rVV10 single points on the whole and its two parts in our DFT code, 2 runs (169 to 185 atoms): 344 to 515 s each on 60 vCPUs (AMD EPYC, Intel Xeon)."]}